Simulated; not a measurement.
{"formula": "C10H7Br5O", "space_group": "P-1", "property": "orbital make-up of the electronic states", "method": {"name": "r²SCAN+rVV10, with Löwdin's projections of the states", "program": "our DFT code", "known_error": "In our tests on 61 crystals, our DFT code and VASP agreed within 0.05 eV on a centre and 1 point on a share nine times in ten, but another choice of orbitals often changes a share by 10 to 60% of itself, and typically moves a centre by 0.1 eV, or by 0.3 for an early metal's d and 0.7 for a metal's p."}, "notes": ["Our DFT code projects the states on free atoms' orbitals, made orthogonal by Löwdin's method, and our own script averages over energy, so counts and shares are approximate.", "A shell's centre is the mean energy of the middle 80% of its filled states, over all its element's atoms, and its marks are the means around their 10% and 90% points. Its count includes its share of the bonds, so a formally empty shell has one too.", "Energies are from the valence-band top, and states are counted down to −12 eV. A shell may have gaps between its marks, so its centre is a mean and needn't be a level. Weight in a distant band can pull a mark far out, and the centre too.", "The shares of the highest filled and the lowest empty state are means over any states that are degenerate with them. Those within 0.3 eV can differ, since a flatter band nearby can outweigh that state.", "The rest of the states lies in shells that aren't named, such as most elements' outer s, or in no orbital, as between the atoms.", "These states are calculated without spin–orbit coupling, which would split Br 4p.", "The remaining notes are on the crystal's structure and ground state.", "In a crystal of molecules, the gap in r²SCAN+rVV10 was typically 35 to 45% narrower than by G₀W₀ in our tests."], "caution": "Some of these results are doubtful; see the notes after them.", "values": {"filled_shells": {"C 2p": {"electrons_per_atom": 2.6, "centre_eV": -5.04, "lower_mark_eV": -9.0, "upper_mark_eV": -1.3}, "H 1s": {"electrons_per_atom": 0.7, "centre_eV": -5.41, "lower_mark_eV": -10.2, "upper_mark_eV": -2.0}, "O 2p": {"electrons_per_atom": 4.3, "centre_eV": -4.01, "lower_mark_eV": -8.1, "upper_mark_eV": -1.0}, "Br 4p": {"electrons_per_atom": 5.0, "centre_eV": -2.1, "lower_mark_eV": -5.3, "upper_mark_eV": -0.6}}, "shares_within_0.3_eV_of_the_valence_band_top_percent": {"C 2p": 49, "Br 4p": 46, "O 2p": 2, "H 1s": 2, "the rest": 1}, "shares_within_0.3_eV_of_the_conduction_band_bottom_percent": {"C 2p": 65, "Br 4p": 25, "H 1s": 1, "the rest": 10}, "shares_of_the_highest_filled_state_percent": {"C 2p": 51, "Br 4p": 48, "the rest": 1}, "shares_of_the_lowest_empty_state_percent": {"C 2p": 64, "Br 4p": 24, "H 1s": 1, "the rest": 11}}, "structure": {"cell": {"a": 8.777, "b": 8.824, "c": 9.39, "alpha": 100.26, "beta": 110.13, "gamma": 100.23}, "sites": [["C", "2i", 0.0506, 0.0876, 0.2995], ["C", "2i", 0.0516, 0.2251, 0.6914], ["C", "2i", 0.1112, 0.8339, 0.3185], ["C", "2i", 0.1299, 0.2465, 0.2878], ["C", "2i", 0.1113, 0.9717, 0.7112], ["C", "2i", 0.1614, 0.9901, 0.3133], ["C", "2i", 0.1649, 0.1292, 0.7078], ["C", "2i", 0.3159, 0.249, 0.3538], ["C", "2i", 0.3235, 0.0762, 0.3107], ["C", "2i", 0.439, 0.258, 0.8813], ["H", "2i", 0.0999, 0.3487, 0.3452], ["H", "2i", 0.3225, 0.0417, 0.1921], ["H", "2i", 0.3619, 0.2936, 0.4812], ["H", "2i", 0.4351, 0.0539, 0.3921], ["H", "2i", 0.4381, 0.6989, 0.1211], ["H", "2i", 0.3996, 0.356, 0.935], ["H", "2i", 0.4428, 0.1675, 0.9473], ["O", "2i", 0.3239, 0.189, 0.7198], ["Br", "2i", 0.0434, 0.2482, 0.0625], ["Br", "2i", 0.1283, 0.4372, 0.6886], ["Br", "2i", 0.2591, 0.7016, 0.3265], ["Br", "2i", 0.2642, 0.8434, 0.7336], ["Br", "2i", 0.4634, 0.3948, 0.2942]], "relaxed_in": "r²SCAN+rVV10", "starting_structure": "a measured one from the Crystallography Open Database"}, "ground_state": {"method": "r²SCAN+rVV10", "program": "our DFT code", "energy_above_hull_meV_per_atom": 225, "magnetic_order": "none"}, "notes_on_the_results": {"notes": ["What a shell has below the lowest energy that is counted, as in the 2s bands of N, O and F, is left out, so its count can be short. That limit may run through a band here, so the marks and centres of H 1s may depend on it."]}, "run_times": {"this_property": ["Our DFT code, r²SCAN+rVV10 single point with density of states (46 atoms, 36 k-points, 7×7×7 k-mesh for the density of states): 1.9 min on 16 vCPUs (AMD EPYC)."]}}